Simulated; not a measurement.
{"formula": "MnTi2Te6", "space_group": "P-3m1", "property": "Bader charges", "method": {"name": "r²SCAN+rVV10, with Bader's analysis of the density", "program": "our DFT code", "known_error": "In our tests on over 100 crystals, our DFT code's and VASP's mean charges of an element differed by 0.01 e in the median, and by about 0.3 e at most, in perchlorates, where our DFT code's match a calculation with all the electrons."}, "notes": ["Sites are numbered by element in the order of the structure's list, and are given only where an element's atoms differ by 0.05 e or more.", "A Bader charge is not an oxidation state: in a salt it's usually smaller, and in an alloy it also counts how the atoms share the space.", "Our own script averages the atoms' charges, and gives any maximum of the density on a bond between two like atoms of a non-metal or metalloid to those atoms.", "Electrons between the atoms, as in an electride, count as an atom's unless the density has a maximum there.", "The values leave out spin–orbit coupling.", "The remaining notes are on the crystal's structure and ground state.", "r²SCAN+rVV10 can give a metal moments that are too large, or that the real one lacks, and can choose the wrong order."], "caution": "The crystal's structure or ground state is in some doubt; see the notes after the results.", "values": {"mean_charges_e": {"Mn": 0.85, "Ti": 1.48, "Te": -0.64}, "charges_of_unlike_sites_e": {"Te1": -0.41, "Te2": -0.74, "Te3": -0.75}, "mean_basin_volumes_Å3": {"Mn": 12.0, "Ti": 11.0, "Te": 35.2}}, "structure": {"cell": {"a": 3.807, "c": 19.52}, "sites": [["Mn", "1a", 0, 0, 0], ["Ti", "2c", 0, 0, 0.3319], ["Te", "2d", "1/3", "2/3", 0.0795], ["Te", "2d", "1/3", "2/3", 0.4182], ["Te", "2d", "1/3", "2/3", 0.7544]], "relaxed_in": "r²SCAN+rVV10", "starting_structure": "a calculated one, made by putting other elements into a structure from the Materials Project or the Crystallography Open Database and relaxing it with the learned potential PET-OMat"}, "ground_state": {"method": "r²SCAN+rVV10", "program": "our DFT code", "energy_above_hull_meV_per_atom": 10, "magnetic_order": "ferromagnetic", "kind_of_order_is_decided_in_this_method": false}, "notes_on_the_results": {"notes": ["The remaining notes are on the crystal's structure and ground state.", "The crystal's relaxation moved far from the starting structure.", "The crystal's relaxation began in space group P3m1 with 9 atoms in the primitive cell, and ended within 0.03 Å of the higher symmetry of space group P-3m1.", "The magnetic order is undecided, since the lowest states are too close to rank with confidence."]}, "run_times": {"this_property": ["Our DFT code, r²SCAN+rVV10 single point with Bader charges (9 atoms, 450 k-points, spin-polarised): 62 s on 16 vCPUs (AMD EPYC)."]}}